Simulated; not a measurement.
{"formula": "K2AgIrBr6", "space_group": "R-3", "property": "effective masses", "method": {"name": "r²SCAN+rVV10 without spin–orbit coupling or phonons, as the bare bands' conductivity masses, averaged over each edge's carriers at 300 K", "program": "The DFT code and BoltzTraP2 26.3.1"}, "notes": ["A carrier's mass is the harmonic mean over directions.", "The distance to the next band is the least at one k-point, among the states within 0.1 eV of the edge.", "Spin–orbit coupling on its heavy atoms can change the masses markedly.", "Coordinates of k are in the reciprocal axes of the conventional cell.", "The remaining notes are on the crystal's structure and ground state.", "r²SCAN+rVV10 puts Cu's and Ag's filled d levels too high, so such a compound's gap is typically 1 to 2 eV too narrow, and can close.", "With spin–orbit coupling a gap in r²SCAN+rVV10 is usually too narrow, so it needn't be nearer the real one than the gap without."], "caution": "Some of these results are doubtful; see the notes after them.", "values": {"electron_mass_mₑ": 0.67, "electron_masses_by_direction_mₑ": {"in the ab plane": 0.72, "along c": 0.6}, "electron_density_of_states_mass_mₑ": 1.4, "effective_density_of_conduction_states_at_300_K_per_cm3": 4.2e+19, "conduction_bottom_at": "zone-boundary point k = (0, 0.5, 1)", "distance_to_the_next_conduction_band_eV": 1.4, "hole_mass_mₑ": 2.3, "hole_masses_by_direction_mₑ": {"in the ab plane": 2.2, "along c": 2.5}, "hole_density_of_states_mass_mₑ": 4.5, "effective_density_of_valence_states_at_300_K_per_cm3": 2.4e+20, "valence_top_at": "zone-boundary point k = (0, 0.5, 1)", "distance_to_the_next_valence_band_eV": 0.08}, "structure": {"cell": {"a": 7.544, "c": 17.014}, "sites": [["K", "6c", 0, 0, 0.2466], ["Ag", "3a", 0, 0, 0], ["Ir", "3b", 0, 0, 0.5], ["Br", "18f", 0.0286, 0.4411, 0.2502]], "relaxed_in": "r²SCAN+rVV10", "starting_structure": "a calculated one from the Alexandria database"}, "ground_state": {"method": "r²SCAN+rVV10", "program": "dft", "energy_above_hull_meV_per_atom": 29, "magnetic_order": "none"}, "notes_on_the_results": {"notes": ["The gap of these bands, 1.22 eV, is well under HSE06's with spin–orbit coupling, 2.05, so their edges may be other states than the real ones, or have other shapes."], "on_the_method": {"known_error": "These bands' gap is far from HSE06's, which our tests don't cover, and a light band's mass can then be off by a factor of two or more."}}, "run_times": {"this_property": ["r²SCAN+rVV10 single point with band energies (10 atoms, 50 k-points, bands at 40 k-points): 17 s on 4 vCPUs (Intel Xeon).", "r²SCAN+rVV10 single point with band energies, 4 runs (10 atoms, 50 k-points): from 19 s (bands at 320 k-points) to 34 s (bands at 268 k-points) on 16 vCPUs (Intel Xeon), summing to 1.8 min.", "BoltzTraP2, band interpolation and Boltzmann transport (10 atoms, 4 bands, 539 irreducible k-points): 4 s on 4 vCPUs (Intel Xeon).", "Together these used 30 vCPU-minutes."]}}